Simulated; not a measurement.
{"series": "Loss of a proton from Zr(IV) with n × oxalate, at a net charge of 0", "what_changes": "the number of ligands, n", "about": "These values are gathered from the members' own records, and the series may have further members that aren't given here. A pair of members is compared in the methods that have both. The methods disagree on it if two put it in opposite orders, each by more than any stated margin, and it's otherwise too close to tell if one is within that margin. Signs are counted likewise. A percentage is null where the mean size is within the margin. Agreement between methods doesn't show that they're right.", "quantities": [{"quantity": "pKa, with 12 outer waters", "methods_and_checks": ["Single points in def2-TZVPD and SMD water, with any CCSD(T) in a local approximation (DLPNO) and near its basis limit, on B3LYP-D4's structures and vibrations of the lowest forms that a learned potential proposed, at 25 °C. Any CCSD(T) has ωB97M-V's outer waters. All methods share their arrangements, which scatter by about 6 kJ/mol a solute, so small differences between members may be chance. Against 183 pKa values of complexes and oxoacids that were measured, or follow from measured constants, ωB97M-V's values with 12 outer waters were 1.6 powers of ten off on average (26% of their mean size), with a mean error of −0.3. The other methods' average misses were: PBE0-D3(BJ) 2.2, r²SCAN-D4 2.6, CCSD(T) 2.1 (on 81). Between like-charged cases that differ only in the ion or the ligand, the 1548 changes were off by 55% of their measured mean size, and 90% of the 1221 of a power of ten or more had the right sign. Within one oxidation state, the 563 changes were off by 80% of their measured mean size, and 85% of the 362 of a power of ten or more had the right sign. The check of ωB97M-V, whose marks were 2 powers of ten, 50% and 85%, was missed. "], "members": [{"member": "n = 1", "note": "[Zr(C₂O₄)(OH)₂(H₂O)₃] ⇌ [Zr(C₂O₄)(OH)₃(H₂O)]⁻ + H₂O + H⁺.", "ωB97M-V": 6.0, "PBE0-D3(BJ)": 3.1, "r²SCAN-D4": 4.2, "CCSD(T)": 6.5}, {"member": "n = 2", "note": "[Zr(C₂O₄)₂(H₂O)₄] ⇌ [Zr(C₂O₄)₂(OH)(H₂O)₃]⁻ + H⁺.", "ωB97M-V": 4.9, "PBE0-D3(BJ)": 3.9, "r²SCAN-D4": 3.2}], "agreement": {"margin": 0.5, "all methods": {"on_each_member's_sign": {"agree": 2, "disagree": 0}, "on_each_pair's_order": {"agree": 0, "disagree": 1}}, "PBE0-D3(BJ) against ωB97M-V": {"on_each_member's_sign": {"agree": 2, "disagree": 0}, "on_each_pair's_order": {"agree": 0, "disagree": 1}, "mean_difference": -1.95, "mean_absolute_difference_as_percent_of_the_mean_size": 35.8, "mean_absolute_difference_in_changes_between_members_as_percent_of_their_mean_size": 172.7}, "r²SCAN-D4 against ωB97M-V": {"on_each_member's_sign": {"agree": 2, "disagree": 0}, "on_each_pair's_order": {"agree": 1, "disagree": 0}, "mean_difference": -1.75, "mean_absolute_difference_as_percent_of_the_mean_size": 32.1, "mean_absolute_difference_in_changes_between_members_as_percent_of_their_mean_size": 9.1}}}, {"quantity": "pKa, with no outer waters", "methods_and_checks": ["Single points in def2-TZVPD and SMD water, with any CCSD(T) in a local approximation (DLPNO) and near its basis limit, on B3LYP-D4's structures and vibrations of the lowest forms that a learned potential proposed, at 25 °C. Each species' form was chosen by ωB97M-V, allowing for outer waters, and so needn't be its lowest without them, or in another method. Against 184 pKa values of complexes and oxoacids that were measured, or follow from measured constants, ωB97M-V's values with no outer waters were 3.7 powers of ten off on average (61% of their mean size), with a mean error of −1.6. The other methods' average misses were: PBE0-D3(BJ) 3.7, r²SCAN-D4 3.6, LC-ωPBE-D3(BJ) 3.8, CCSD(T) 4.3 (on 98). Between like-charged cases that differ only in the ion or the ligand, the 1583 changes were off by 91% of their measured mean size, and 87% of the 1256 of a power of ten or more had the right sign. Within one oxidation state, the 564 changes were off by 118% of their measured mean size, and 85% of the 363 of a power of ten or more had the right sign. The check of ωB97M-V, whose marks were 2 powers of ten, 50% and 85%, was missed. "], "members": [{"member": "n = 1", "note": "[Zr(C₂O₄)(OH)₂(H₂O)₃] ⇌ [Zr(C₂O₄)(OH)₃(H₂O)]⁻ + H₂O + H⁺.", "ωB97M-V": 1.2, "PBE0-D3(BJ)": 2.9, "r²SCAN-D4": 2.8, "LC-ωPBE-D3(BJ)": 3.0, "CCSD(T)": 3.4}, {"member": "n = 2", "note": "[Zr(C₂O₄)₂(H₂O)₄] ⇌ [Zr(C₂O₄)₂(OH)(H₂O)₃]⁻ + H⁺.", "ωB97M-V": -0.4, "PBE0-D3(BJ)": 2.3, "r²SCAN-D4": 0.8, "LC-ωPBE-D3(BJ)": 2.5}], "agreement": {"margin": 0.5, "all methods": {"on_each_member's_sign": {"agree": 1, "disagree": 0, "too_close_to_tell": 1}, "on_each_pair's_order": {"agree": 0, "disagree": 0, "too_close_to_tell": 1}}, "PBE0-D3(BJ) against ωB97M-V": {"on_each_member's_sign": {"agree": 1, "disagree": 0, "too_close_to_tell": 1}, "on_each_pair's_order": {"agree": 1, "disagree": 0}, "mean_difference": 2.2, "mean_absolute_difference_as_percent_of_the_mean_size": 275.0, "mean_absolute_difference_in_changes_between_members_as_percent_of_their_mean_size": 62.5}, "r²SCAN-D4 against ωB97M-V": {"on_each_member's_sign": {"agree": 1, "disagree": 0, "too_close_to_tell": 1}, "on_each_pair's_order": {"agree": 1, "disagree": 0}, "mean_difference": 1.4, "mean_absolute_difference_as_percent_of_the_mean_size": 175.0, "mean_absolute_difference_in_changes_between_members_as_percent_of_their_mean_size": 25.0}, "LC-ωPBE-D3(BJ) against ωB97M-V": {"on_each_member's_sign": {"agree": 1, "disagree": 0, "too_close_to_tell": 1}, "on_each_pair's_order": {"agree": 0, "disagree": 0, "too_close_to_tell": 1}, "mean_difference": 2.35, "mean_absolute_difference_as_percent_of_the_mean_size": 293.8, "mean_absolute_difference_in_changes_between_members_as_percent_of_their_mean_size": 68.7}}}]}